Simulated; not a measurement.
{"formula": "CaRh6Sn6", "space_group": "Immm", "property": "optical response and colour of a metal", "method": {"name": "r²SCAN", "program": "dft", "known_error": "In our tests on 21 metals, its reflectance near 633 nm missed the measured one by 4 percentage points in the median, but by 19 to 28 in copper, TiN and AuAl₂, and in an earlier test by 38 in VN."}, "notes": ["The spectrum is that of independent particles, without local fields or spin–orbit coupling. The free electrons' damping isn't calculated, but taken as 0.1 eV. The transitions between bands are smeared by 0.1 eV, and their lifetimes, which would smooth peaks and dips, are left out.", "A reflectance is a flat surface's at normal incidence, and the colour is that of its mirror reflection in daylight. They and ε are means over polarisations. The film is free-standing and has that mean ε, and the sunlight is AM1.5G. The sphere is far smaller than the wavelength, and a value for a range is a mean over photon energy. The dip is the lowest clear local minimum from 390 to 750 nm, and its place is only rough.", "The lowest plasmon is taken as the first energy at which ε₁ rises through zero with an ε₂ under 2, or under 5 if that zero is sharp. The strongest peak of energy loss can lie far higher. Over 8 eV ε₁ often grazes zero, so the plasmon can be many eV wide, and another zero could have counted. Its energy hasn't been tested against measurement."], "values": {"unscreened_plasma_energy_of_free_electrons_eV": 4.06, "least_unscreened_plasma_energy_over_polarisations_eV": 1.9, "polarisation_of_plasmon_and_onset": "along b", "lowest_plasmon_eV": 15.44, "interband_onset_eV": null, "reflectance_percent": {"450 nm": 43, "550 nm": 45, "633 nm": 54, "650 nm": 56}, "permittivity_at_633_nm": {"ε1": 1.3, "ε2": 17}, "dip_in_reflectance": {"wavelength_nm": 420, "reflectance_percent": 43}, "interband_ε2": {"0.5 eV": 40, "0.75 eV": 20, "1 eV": 15, "1.25 eV": 19, "1.5 eV": 24, "2 eV": 16, "3 eV": 14, "5 eV": 10}, "colour_CIELAB": {"L*": 74, "a*": 4, "b*": 3, "C*": 5}, "sunlight_absorbed_by_an_opaque_piece_percent": 44, "daylight_through_a_10_nm_film_percent": 29, "width_of_hyperbolic_range_eV": 0.69, "absorption_of_a_small_sphere_in_water_um2_per_um3": {"400 to 700 nm": 16, "700 to 1350 nm": 3.3}, "mean_interband_ε2_from_800_to_2500_nm": 21}, "structure": {"cell": {"a": 5.649, "b": 8.655, "c": 9.769}, "sites": [["Ca", "2a", 0, 0, 0], ["Rh", "4h", 0, 0.2485, 0.5], ["Rh", "8k", 0.25, 0.25, 0.25], ["Sn", "4g", 0, 0.3368, 0], ["Sn", "4i", 0, 0, 0.3346], ["Sn", "4j", 0.5, 0, 0.1679]], "relaxed_in": "r²SCAN", "starting_structure": "a calculated one from the Alexandria database"}, "ground_state": {"method": "r²SCAN", "program": "dft", "energy_above_hull_meV_per_atom": 4, "magnetic_order": "none"}, "notes_on_the_results": {"notes": ["The free electrons' plasma energy is 4.06 eV (2.0 along a, 6.5 along b and 1.9 along c). The plasmon is given for light polarised along b, where the crystal conducts best. That polarisation's ε₁ first rises through zero at 2.22 eV, but with an ε₂ of 9.2 that is too damped to count as a plasmon. The lowest zero that is sharp, or has little loss, is the plasmon at 15.44 eV.", "Up to 8 eV, the mean ε₂ of the transitions between bands has a local peak of 24 at 1.5 eV. For light polarised along b, the ε₂ of the transitions between bands is already over 1 at 0.3 eV, the lowest energy that is looked at, so no onset is given. A clear window, in which it stays under 1 just above the plasmon, is looked for only where the plasmon lies under 5 eV.", "At 633 nm, by axis, ε is 3.0 + 23i along a, −6.0 + 7.7i along b and 6.9 + 20i along c. Depending on the polarisation, it reflects 54% along a, 59% along b and 49% along c, a contrast of 10 points.", "The absorption of a small sphere of it in water has no strong, clear peak between 0.5 and 5 eV, but rises to 45 μm² per μm³ by 5 eV. The sphere's plasmon needs ε₁ near −3.5 and a small ε₂.", "From 0.61 eV to 1.30 eV the crystal is hyperbolic: ε₁ is negative for one polarisation and positive for another, and in both larger in size than ε₂. The loss matters least at 0.92 eV, where ε is 23 + 14i along a, −75 + 27i along b and 23 + 13i along c. Its lower end is set by the positive ε₁, and just beyond it ε is 16 + 16i along c. Its upper end is set by the positive ε₁, and just beyond it ε is 27 + 27i along c."]}, "run_times": {"this_property": ["r²SCAN single point with independent-particle optics (13 atoms, 288 k-points, 144-point k-mesh for the optics, 204 bands, k·p interpolation between the k-points): 5.6 min on 4 vCPUs (Intel Xeon)."]}}